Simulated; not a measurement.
{"formula": "Na4Ag3BaF12", "space_group": "Im-3", "property": "magnetic ground state among collinear orders", "method": {"name": "r²SCAN", "program": "dft", "known_error": "On insulators without a U in our tests, it told rightly whether a magnet has a net moment or is an antiferromagnet in 124 of 135, missed measured ordered moments by 0.4 μB on average, and gave an order to 9 of 22 that really have none. Its competing phases and elements may have used any of our builds. Put on one zero, their energies agreed within 0.13 meV per atom in nine of ten, but about one magnetic run in fifty ended in another state."}, "notes": ["The moments are spins alone, and a site's is that within a sphere whose radius is about 0.4 of its atom's shortest bond."], "caution": "Some of these results are doubtful; see the notes after them.", "structure": {"cell": {"a": 8.236}, "sites": [["Na", "8c", 0.25, 0.25, 0.25], ["Ag", "6b", 0, 0.5, 0.5], ["Ba", "2a", 0, 0, 0], ["F", "24g", 0, 0.1655, 0.3071]], "relaxed_in": "r²SCAN", "starting_structure": "a calculated one from the Alexandria database"}, "values": {"magnetic_order": "ferromagnetic", "kind_of_order_is_decided_in_this_method": false, "net_moment_μB_per_formula_unit": 3.0, "magnetisation_T": 0.13, "site_moments_μB": {"Ag": 0.56, "F": 0.11}, "list_of_orders": [{"order": "spins opposed in all of the Ag–Ag pairs at 4.12 Å", "energy_meV_per_magnetic_atom": 0.0}, {"order": "parallel spins", "energy_meV_per_magnetic_atom": 0}, {"order": "spins opposed in 2/3 of the Ag–Ag pairs at 4.12 Å", "energy_meV_per_magnetic_atom": 0.7}, {"order": "spins opposed in 1/3 of the Ag–Ag pairs at 4.12 Å", "energy_meV_per_magnetic_atom": 0.7}]}, "ground_state": {"method": "r²SCAN", "program": "dft", "energy_above_hull_meV_per_atom": 0}, "notes_on_the_results": {"notes": ["By their coarse meshes of k-points, the list's energies can be several meV off.", "The lowest orders that were compared lie within 1 meV per magnetic atom of each other, so in this method the crystal would order only below about 10 K, if at all, unless other pairs of spins couple more strongly.", "The magnetic order is undecided, since the lowest states are too close to rank with confidence. One of them has opposed spins and no net moment, and the values are for another.", "This is the lowest state found from five collinear starts. The list's distances and energies, per Ag, are from rougher runs with fewer k-points, on the structure relaxed from parallel spins. With the full k-points, and relaxed only where that promised a gain, the best other state lies within 0.1 meV per Ag of it. The list leaves out the state without moments, which lies at +341.", "Without a U, the gap in r²SCAN of a compound with moments on an open d shell can be several times too narrow."]}}